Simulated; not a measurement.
{"formula": "Ag2PbAuBr8", "space_group": "P2/m", "property": "electric field gradients and quadrupole couplings", "method": {"name": "r²SCAN+rVV10", "program": "dft", "known_error": "These runs use the DFT code's usual PAW data, as the ground state did."}, "notes": ["The gradients are for atoms at rest. Vzz is the tensor's principal value of largest size. A coupling is the size of eQVzz/h, for the isotope's tabulated quadrupole moment Q (Stone, IAEA, INDC(NDS)-0833, 2021). A site's number counts its element's sites in the structure's order.", "Spin–orbit coupling is left out, which can move the gradients at and beside Pb and Au. In our tests it moved some heavy elements' by next to nothing, and Bi's in Bi₂Se₃ by over half.", "We haven't compared a gradient at Pb with measurement, so the known error doesn't cover it.", "The gradients are those of the magnetic state, whose order, uneven filling of the orbitals or slight distortion can give a site a gradient or an asymmetry that the structure's symmetry forbids. Where it makes a site's atoms differ, the largest is given. An NQR line leaves out the hyperfine field of that order, which would split it.", "The remaining notes are on the crystal's structure and ground state.", "Without a U, r²SCAN+rVV10 can turn an insulating oxide or halide with moments into a metal.", "r²SCAN+rVV10 can give a metal moments that are too large, or that the real one lacks, and can choose the wrong order."], "caution": "The crystal's structure or ground state is in some doubt; see the notes after the results.", "values": {"sites": {"Ag": {"Vzz_1e21_V_per_m2": 4.88, "asymmetry": 0.44}, "Pb": {"Vzz_1e21_V_per_m2": -11.1, "asymmetry": 0.76}, "Au": {"Vzz_1e21_V_per_m2": -15.6, "asymmetry": 0.31, "Vzz_axis": "at 90° to its shortest bond (to Br)", "isotope": "197Au", "quadrupole_coupling_size_MHz": 206, "highest_NQR_line_MHz": 105}, "Br1": {"Vzz_1e21_V_per_m2": -22.6, "asymmetry": 0.27, "isotope": "79Br", "quadrupole_coupling_size_MHz": 169, "highest_NQR_line_MHz": 85.3}, "Br2": {"Vzz_1e21_V_per_m2": -32.2, "asymmetry": 0.19, "isotope": "79Br", "quadrupole_coupling_size_MHz": 241, "highest_NQR_line_MHz": 121}, "Br3": {"Vzz_1e21_V_per_m2": 51.6, "asymmetry": 0.4, "isotope": "79Br", "quadrupole_coupling_size_MHz": 385, "highest_NQR_line_MHz": 197}}}, "structure": {"cell": {"a": 6.309, "b": 8.08, "c": 7.151, "beta": 89.95}, "sites": [["Ag", "2i", 0, 0.2596, 0], ["Pb", "1g", 0.5, 0, 0.5], ["Au", "1h", 0.5, 0.5, 0.5], ["Br", "2m", 0.2055, 0, 0.1622], ["Br", "2n", 0.2355, 0.5, 0.1415], ["Br", "4o", 0.2591, 0.2901, 0.6463]], "relaxed_in": "r²SCAN+rVV10", "starting_structure": "a calculated one from the Alexandria database"}, "ground_state": {"method": "r²SCAN+rVV10", "program": "dft", "energy_above_hull_meV_per_atom": 82, "magnetic_order": "ferromagnetic", "kind_of_order_is_decided_in_this_method": false}, "notes_on_the_results": {"notes": ["By Löwdin's projections in the DFT code, Au's d orbitals hold 9.40 electrons, and dxy + dx²−y² − (dxz + dyz)/2 − dz² is −0.45, with z along the axis of Vzz. These counts move charge from anions to cations, so they compare only between sites with like neighbours, and to about 0.03 electron. A positive imbalance makes Vzz more positive, but uneven p orbitals, which aren't counted, often outweigh it.", "The gradient at Au is less sure than the known error says. Those of linear gold(I) were 11 to 38% too small, and those of square-planar gold(III) up to 1.9 mm/s off, most of all where the measured one is near zero.", "At Ag, Pb, Br1, Br2 and Br3, a coarser mesh of k-points may change the gradient by up to a quarter, or by 0.04 × 10²¹ V/m² where it is small.", "The remaining notes are on the crystal's structure and ground state.", "The crystal's strongest bonds, judged by their lengths, formed layers before its relaxation, and now form a three-dimensional network.", "The magnetic order is undecided, since the lowest states are too close to rank with confidence."]}, "run_times": {"this_property": ["r²SCAN+rVV10 single point with electric field gradients (12 atoms, 480 k-points, spin-polarised): 83 s on 16 vCPUs (Intel Xeon).", "r²SCAN+rVV10 single point with electric field gradients on a coarser k-mesh as a check (12 atoms, 240 k-points, spin-polarised): 74 s on 16 vCPUs (Intel Xeon).", "r²SCAN+rVV10 single point (12 atoms, 256 k-points, spin-polarised): 62 s on 16 vCPUs (Intel Xeon).", "Together these used 58 vCPU-minutes."]}}